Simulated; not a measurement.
{"formula": "Rb3SmHo2Te6", "space_group": "C2/m", "property": "refractive index and optical absorption", "method": {"name": "r²SCAN+rVV10 by independent particles, moved to HSE06's gap, without excitons, local fields, phonons or spin–orbit coupling", "program": "our DFT code", "known_error": "We have no test with 4f electrons held in the core, and in our tests on 54 other crystals with direct gaps over 1.2 eV, it missed the refractive index measured below the gap by 3% on average."}, "notes": ["If p, d or f levels of Te form a band edge, spin–orbit coupling mixes them, which can brighten a weak or forbidden transition, though not one that parity forbids. The 4f electrons of Sm and Ho are held in the core, so every transition from or to them is missing, and the real crystal can absorb light below these onsets.", "Spin–orbit coupling, which is left out, may lower the onsets.", "The onsets share the error of HSE06's gap. In our tests on six semiconductors with 4f electrons in the core, HSE06's gap was narrower than the measured one, mostly an edge of absorption, by 0.35 eV on average and by up to 0.6.", "Coordinates of k are in the reciprocal axes of the conventional cell.", "The remaining notes are on the crystal's structure and ground state.", "Sm and Ho are calculated as trivalent, with their 4f electrons held in the core, so those moments and levels are left out. Their PAW files are pslibrary's, regenerated with an added f projector that was set by agreement with VASP.", "Sm's empty 4f level may really lie below the conduction band, and narrow the gap.", "The ground state leaves out spin–orbit coupling, which may narrow its gap.", "The gap in r²SCAN+rVV10 is typically 20 to 30% too narrow, by our tests."], "values": {"refractive_index_at_long_wavelengths": 2.47, "electronic_permittivity": 6.11, "refractive_index_at_589_nm": 2.76, "refractive_index_at_589_nm_by_polarisation": {"perpendicular to the ab plane": 2.57, "along b": 2.85, "along a": 2.85}, "birefringence_at_long_wavelengths": 0.155, "birefringence_at_589_nm": 0.28, "abbe_number": null, "onset_of_direct_absorption_at_1_per_μm_eV": 2.86, "onset_above_band_gap_eV": 0.92, "onset_of_direct_absorption_at_10_per_μm_eV": 2.94, "direct_absorption_at_589_nm_per_μm": 0, "efficiency_of_an_ideal_solar_cell_0.5_μm_thick_by_direct_absorption_percent": 4.1}, "structure": {"cell": {"a": 7.779, "b": 13.474, "c": 8.825, "beta": 107.09}, "sites": [["Rb", "2a", 0, 0, 0], ["Rb", "4g", 0, 0.3353, 0], ["Sm", "2d", 0, 0.5, 0.5], ["Ho", "4h", 0, 0.1669, 0.5], ["Te", "4i", 0.2281, 0, 0.7017], ["Te", "8j", 0.2371, 0.3305, 0.7026]], "relaxed_in": "r²SCAN+rVV10", "starting_structure": "a calculated one from the Alexandria database"}, "ground_state": {"method": "r²SCAN+rVV10", "program": "our DFT code", "energy_above_hull_meV_per_atom": 1, "magnetic_order_without_4f_moments": "none"}, "notes_on_the_results": {"notes": ["Every transition is moved up by 0.41 eV, which makes the least direct gap 2.59 eV, as in HSE06. The band gap in HSE06 is 1.93 eV, and without phonons nothing is absorbed between the two.", "The transition across r²SCAN+rVV10's least direct gap, at a point near k = (0, 0.87, 0), is forbidden or nearly so: its Kane energy 2|p|²/m is under 0.01 eV. The first transition at that point whose mean Kane energy is 1 eV or more lies 0.42 eV higher.", "The polarisations' onsets lie close together: their spread, from where one reaches 1 per μm to where all do, is 0.05 eV.", "Up to 10 eV, the mean ε₂, smoothed by 0.1 eV, has peaks of 11 at 3.2 eV, 8.9 at 5.4 eV and 8.5 at 6.4 eV.", "The mean index rises by 0.3525 from 656 to 486 nm, for an Abbe number of 5.0, which doesn't count, since the crystal absorbs at or near those wavelengths.", "Sunlight (AM1.5G) offers 16.1 mA/cm² above the band gap of 1.93 eV, of which a film 500 nm thick on a mirror, with no reflection at its front, absorbs 2.8 by direct transitions. With only the radiative loss of a perfect absorber with that gap, a film's efficiency would be 4.1%. With so indirect a gap a real film also absorbs with a phonon's help, as silicon does, and could be far more efficient."]}, "run_times": {"this_property": ["Our DFT code, HSE06 single point with band energies (12 atoms, 3×3×3 k-mesh, bands at 8 k-points): 4.8 min on 16 vCPUs (Intel Xeon).", "Our DFT code, r²SCAN+rVV10 single point with independent-particle optics (12 atoms, 45 k-points, 168 bands, k·p interpolation between the k-points): 2.3 min on 4 vCPUs (Intel Xeon).", "Our DFT code, r²SCAN+rVV10 single point with independent-particle optics (12 atoms, 45 k-points, 1 k-point for the optics, 41 empty bands): 54 s on 4 vCPUs (Intel Xeon).", "Together these used 90 vCPU-minutes."]}}